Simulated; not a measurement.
{"formula": "Ag2Zn3F8", "space_group": "C2/m", "property": "point defect", "of": {"defect": "interstitial Ag"}, "method": {"name": "HSE06 supercell at one k-point, with the atoms held where r²SCAN left them after a search in PBEsol, and corrected for its size", "program": "VASP 6.6.1, with our DFT code for the band gap and the permittivities, and pydefect 0.10.1 for the correction"}, "notes": ["Charges from +3 to −1 were calculated, in a supercell of 78 atoms whose images lie 10.6 Å apart. There, at one mean-value k-point, away from Γ, VASP relaxed ten defect structures with PBEsol, and then, with r²SCAN, the best at each charge that the defect held. A relaxation stops, often at its first step in the second functional, once it is predicted to gain under 4 meV more in the first or 8 meV in the second, and that gain is counted. One that runs out of steps may have up to 50 meV left. The size correction (after Kumagai and Oba) uses a static permittivity of 6.9 to 8.3 by axis.", "Where Ag has a partly filled d or f shell, its levels are less sure, since its structures and spins come from semilocal functionals, and a hybrid too can misplace such a shell.", "Only its likeliest places were calculated, so a lower one may have been missed. Only the nearest neighbours are listed, so longer bonds may be left out.", "The remaining notes are on the crystal's structure and ground state.", "r²SCAN puts Cu's and Ag's filled d levels too high, so such a compound's gap is typically 1 to 2 eV too narrow, and can close."], "caution": "Some of these results are doubtful; see the notes after them.", "structure": {"cell": {"a": 10.942, "b": 6.244, "c": 5.277, "beta": 92.03}, "sites": [["Ag", "4i", 0.2786, 0, 0.9839], ["Zn", "2a", 0, 0, 0], ["Zn", "4h", 0, 0.2585, 0.5], ["F", "4i", 0.0974, 0, 0.6749], ["F", "4i", 0.3969, 0, 0.3633], ["F", "8j", 0.0988, 0.223, 0.1886]], "relaxed_in": "r²SCAN", "starting_structure": "a calculated one from the Alexandria database"}, "values": {"host_band_gap_eV": 3.6, "stable_charges": null, "transition_levels": [{"charges": "+1/-1", "above_valence_band_eV": null, "below_conduction_band_eV": null}]}, "ground_state": {"method": "r²SCAN", "program": "our DFT code", "energy_above_hull_meV_per_atom": 57, "magnetic_order": "none"}, "notes_on_the_results": {"notes": ["VASP then ran HSE06 on two of the defect's structures and on the perfect cell, with the atoms held. Those are the states that were stable in r²SCAN or might become so, with any other spin that lay lowest in PBEsol but that neither of the two could hold, and the hybrid hasn't tested any other charge. The valence-band top is the perfect cell's highest level, moved by r²SCAN's step from its k-point to the true top, and the gap of 3.6 eV is HSE06's by our DFT code.", "As the Fermi level rises through the gap, the defect's charge seems to go from +1 to −1. (+1/−1) isn't settled: at a charge of 0, the search for a trapped electron found only one that has at most a quarter of its orbital on any one atom, and whose depth this method can't give. Such a carrier can still be a small polaron that one atom shares with its neighbours. By r²SCAN or r²SCAN+rVV10, with the self-interaction taken out, most that we examined had over two thirds of their orbital on seven atoms. Whatever that state's energy, the charges +1 and −1 cross 3.33 eV above the valence-band top and 0.27 eV below the conduction-band bottom, so the donor level is at least that deep. The charge of −1 may not be stable at all, since the state at a charge of 0 may lie lower.", "Counting from the valence-band top, the study from r²SCAN's energies, in the same gap, has (+1/−1) unsettled at 3.02 eV. Not all of that study's levels are settled.", "At a charge of +1, it has 6 F at 2.42 to 2.49 Å. At a charge of −1, it has 6 F at 2.62 to 2.74 Å and 4 Ag at 2.80 to 2.91 Å.", "HSE06 often makes so wide a gap too narrow, by a few tenths of an eV or, in the widest, by over 2 eV, so levels may lie further from one edge or both than is given, and one just inside the true gap may be missed."], "on_the_method": {"known_error": "This sort of defect wasn't checked systematically, but donors' levels deeper than 0.1 eV were 0.3 eV from measured ones on average, and anion vacancies' 0.5 eV."}}, "run_times": {"this_property": ["Our DFT code, r²SCAN single point (13 atoms, 50 k-points): 7 s on 4 vCPUs (Intel Xeon).", "Our DFT code, HSE06 single point (13 atoms, 50 k-points): 31 s on 16 vCPUs (AMD EPYC).", "Our DFT code, r²SCAN single point with band energies (13 atoms, 135 k-points, bands at 4 k-points): 11 s on 4 vCPUs (Intel Xeon).", "Our DFT code, r²SCAN DFPT Γ-point phonons, permittivity and Born charges with their ground state (13 atoms, 90 k-points, further k-points of its own for the field's response): 63 s on 16 vCPUs (Intel Xeon).", "pydefect, finite-size charge corrections, 20 runs: 2 to 4 s each on 4 vCPUs, summing to 50 s.", "Its runs, timed or not, include those on the perfect crystal, and the semilocal search for the defect's structures."]}}